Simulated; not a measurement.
{"film": "amorphous In–Zn oxide (In:Zn = 1:1)", "defect": "one added H", "method": "Plane-wave PAW DFT in VASP 6.6.1, with the potentials In_d, Ga_d_GW, Zn, O and H, at 450 eV, in a periodic amorphous cell of about 72 metal atoms, made self-consistent at the one k-point (¼, ¼, ¼). Each run begins with a rough one in PBEsol, which in a charged cell gives a BRMIX warning, as it starts from neutral atoms. Every run is a single point at a structure that r²SCAN relaxed in our DFT code, in a cell that a learned potential had quenched. A defect's structure is a minimum from a search about one site. It needn't be the lowest there, nor its charge the stable one. The cell has one defect for about 100 O, and a uniform background cancels any charge. Its O are matched to the perfect film's by the least movement, which also names any vacant site, and a distance from the defect is from the nearest of that site and its H. The O K edge is the absorption of X-rays by one O's 1s electron, in the dipole approximation, as the mean of three polarisations. The cell is made self-consistent, without spin, with a whole 1s electron or half of one taken from that O and from the cell, in the meta-GGA r²SCAN or LAK. With that density held, the empty levels are found at four special k-points. A line's energy is its level, plus the cost in total energy of the whole hole in the same functional, plus one constant for each method, which puts crystalline ZnO's highest peak at 537.6 eV, the median of seven published spectra, which span 1.1 eV. Lines are Gaussians, 1 eV wide at half height, and there are no vibrations or excitations of a second electron. Everything is for 528 to 548 eV. The edge is where the cross-section first reaches 0.25 Mb, the mean energy is weighted by it, and a peak is a maximum that stands out by 3% of the highest. An initial-state shift is the depth of r²SCAN's 1s level with no hole, less the mean in the perfect cell. For that, the levels of the half of the atoms that lie furthest from the defect are aligned with the perfect cell's. The O is the hydroxyl's, or at a vacancy the one within 4 Å whose level the vacancy changes most, up or down. It's compared with the O at the same site of the perfect film. A film's spectrum would be the mean over all its O. The initial-state shifts aren't corrected for the charged defect's periodic images or background. In, Ga and Zn count as bonded to O within 2.65, 2.35 and 2.5 Å, and to H within 2.45, 2.2 and 2.25, and H to O within 1.3.", "film's_making": "The film is modelled by 7 cubic, periodic and stoichiometric cells of 162 atoms, with no surface and no hydrogen of their own. A learned potential cooled each from a melt, at 10 K/ps from 1,900 to 700 K, at no pressure. 5 more of this film's cells were dropped for beginning to crystallise. r²SCAN relaxed the cells to zero pressure, though a cube keeps a shear stress of about 1 GPa, and aged them: it put a vacancy (neutral, and +2) or a proton at each O, or a hydride beside each metal atom, relaxed, undid that and relaxed again, and kept any form that was over 0.04 eV lower with no O–O or metal–metal bond. A wider search can still find lower ones. A sputtered or ALD film isn't made so, and its structure may differ.", "known_errors": "At three sites in r²SCAN with a whole hole, a 3×3×3 mesh in place of the four k-points changed the cross-section by 1% on average, and moved the edge and peaks by at most 0.1 eV, though a faint peak can come or go. No larger cell was tried, and no second code has repeated a spectrum.", "lab_check": "Six measured peaks of crystalline β-Ga₂O₃, In₂O₃ and Mg(OH)₂ were compared with our nearest ones. On the scale that we had fixed beforehand, from the highest peaks of ZnO and MgO, r²SCAN's with a whole hole were 1.0 eV off on average, or 30% of the peaks' spacing, which misses our bar of 15%. That matched different peaks of MgO, so after seeing the spectra we set the scale here on ZnO alone. On it the miss is 0.5 eV (15%) with a whole hole in either functional, which is no fresh test. Half a hole does as well on the oxides, but gives no separate first peak in the hydroxide. The heights weren't checked, and we found no measured spectrum of a film like these or of a defect.", "series": "O K edges: added H atoms in amorphous In–Zn oxide (In:Zn = 1:1)", "cell": {"name": "cell 6, site 82, from a later search", "atoms_with_no_defect": "In36 Zn36 O90", "side_Å": 12.78, "film's_density_g/cm³": 6.32}, "charge": "+1", "hydrogen_is": "a hydroxyl", "atoms_within_4_Å_of_the_defect_or_described_below,_by_their_numbers_in_this_cell,_xyz_in_Å": "H 162: 0.00 0.00 0.00; O 161: -0.25 -0.18 -0.97; O 113: 0.39 0.53 1.37; Zn 36: 1.83 1.50 0.65; In 2: 1.47 -0.64 -2.05; In 4: -1.26 1.81 1.44; In 1: -2.21 -1.35 -0.57; O 144: -2.74 0.35 0.75; O 82: -1.06 -2.67 0.58; O 111: -1.36 2.57 -0.56; In 6: -1.33 1.33 -2.48; O 136: 2.92 -1.31 -0.47; O 115: 1.54 2.95 -0.49; In 15: 0.36 -0.17 3.41; O 123: -2.60 -0.35 -2.45; O 129: -0.08 -0.14 -3.67; In 28: -0.04 -3.59 -1.03; O 145: 1.41 -2.67 -2.31; O 83: -1.60 -0.97 3.36; O 93: 1.00 -2.27 3.12; O 101: -1.70 -2.91 -2.14", "about_this_form": ["The film doesn't go back once this defect is undone, so its changes include a lasting rearrangement."], "O": "atom 161", "is": "a hydroxyl's O", "neighbours_(and_how_many_O_each_metal_has)": "In at 2.08 Å (5 O), In at 2.32 Å (6 O), In at 2.39 Å (6 O); H at 1.013 Å", "from_the_defect_Å": 1.01, "in_the_perfect_film": "In at 2.03 Å (4 O), In at 2.23 Å (5 O), In at 2.30 Å (6 O), In at 2.32 Å (6 O)", "moved_from_there_Å": 0.34, "initial-state_shift_in_r²SCAN_eV": 0.76, "of_which_the_change_from_the_perfect_film_eV": 0.77, "absorption_in_the_perfect_film": {"cross-section_in_Mb_at_every_0.5_eV_from_528_eV": {"r²SCAN, whole hole": "0.00 0.00 0.00 0.02 0.10 0.26 0.42 0.50 0.51 0.56 0.65 0.65 0.68 0.69 0.63 0.62 0.63 0.65 0.73 0.77 0.70 0.62 0.55 0.51 0.56 0.59 0.54 0.49 0.42 0.36 0.33 0.33 0.36 0.37 0.35 0.32 0.33 0.36 0.38 0.39 0.39", "r²SCAN, half a hole": "0.00 0.00 0.01 0.04 0.12 0.27 0.46 0.58 0.66 0.74 0.69 0.66 0.75 0.75 0.71 0.70 0.71 0.78 0.86 0.88 0.85 0.77 0.68 0.69 0.71 0.69 0.67 0.59 0.49 0.43 0.40 0.42 0.44 0.42 0.36 0.36 0.38 0.40 0.42 0.42 0.43", "LAK, whole hole": "0.00 0.00 0.00 0.03 0.14 0.31 0.42 0.46 0.47 0.53 0.62 0.61 0.65 0.70 0.65 0.62 0.61 0.64 0.70 0.72 0.65 0.58 0.52 0.49 0.54 0.56 0.52 0.48 0.42 0.35 0.33 0.33 0.35 0.36 0.34 0.31 0.33 0.36 0.38 0.39 0.39"}, "peaks_in_eV_(and_Mb)": {"r²SCAN, whole hole": "534.3 (0.70), 537.4 (0.77), 540.4 (0.59), 544.4 (0.37)", "r²SCAN, half a hole": "532.5 (0.74), 534.2 (0.77), 537.4 (0.88), 539.9 (0.71), 544.0 (0.44)", "LAK, whole hole": "534.4 (0.70), 537.3 (0.73), 540.4 (0.57), 544.3 (0.36)"}, "edge_eV": {"r²SCAN, whole hole": 530.47, "r²SCAN, half a hole": 530.44, "LAK, whole hole": 530.31}, "mean_energy_eV": {"r²SCAN, whole hole": 538.29, "r²SCAN, half a hole": 538.31, "LAK, whole hole": 538.29}}, "absorption_with_the_defect": {"cross-section_in_Mb_at_every_0.5_eV_from_528_eV": {"r²SCAN, whole hole": "0.00 0.00 0.00 0.00 0.00 0.00 0.01 0.04 0.13 0.26 0.39 0.43 0.46 0.56 0.71 0.82 0.70 0.55 0.51 0.54 0.71 0.89 0.96 1.08 1.14 0.98 0.85 0.90 0.85 0.70 0.56 0.45 0.40 0.39 0.39 0.36 0.33 0.33 0.32 0.31 0.34", "r²SCAN, half a hole": "0.00 0.00 0.00 0.00 0.00 0.00 0.02 0.07 0.17 0.31 0.40 0.43 0.49 0.60 0.79 0.87 0.72 0.57 0.49 0.50 0.60 0.68 0.73 0.82 0.90 0.89 0.97 1.17 1.29 1.20 0.96 0.73 0.60 0.58 0.53 0.45 0.43 0.39 0.37 0.40 0.42", "LAK, whole hole": "0.00 0.00 0.00 0.00 0.00 0.00 0.01 0.04 0.12 0.25 0.36 0.41 0.42 0.52 0.69 0.85 0.77 0.57 0.51 0.54 0.69 0.87 0.93 1.01 1.11 0.99 0.81 0.82 0.82 0.70 0.57 0.47 0.41 0.39 0.39 0.36 0.33 0.33 0.32 0.30 0.32"}, "peaks_in_eV_(and_Mb)": {"r²SCAN, whole hole": "535.5 (0.82), 539.9 (1.15), 541.6 (0.90)", "r²SCAN, half a hole": "535.4 (0.88), 542.0 (1.29)", "LAK, whole hole": "535.6 (0.86), 540.0 (1.11), 541.7 (0.84)"}, "edge_eV": {"r²SCAN, whole hole": 532.45, "r²SCAN, half a hole": 532.28, "LAK, whole hole": 532.51}, "mean_energy_eV": {"r²SCAN, whole hole": 539.63, "r²SCAN, half a hole": 540.08, "LAK, whole hole": 539.65}}, "change_from_the_perfect_film_eV": {"edge": {"r²SCAN, whole hole": 1.98, "r²SCAN, half a hole": 1.84, "LAK, whole hole": 2.19}, "mean energy": {"r²SCAN, whole hole": 1.33, "r²SCAN, half a hole": 1.77, "LAK, whole hole": 1.36}}, "run_times": ["r²SCAN ground state, with core levels and field gradients, in VASP, 2 runs (162 to 163 atoms): 517 to 548 s each on 16 vCPUs (Intel Xeon).", "r²SCAN single point with a core hole, and its absorption at that density, in VASP, 2 runs (162 to 163 atoms): 1,519 to 1,864 s each on 16 vCPUs (AMD EPYC, Intel Xeon).", "r²SCAN single point with half a core hole, and its absorption at that density, in VASP, 2 runs (162 to 163 atoms): 1,318 to 1,924 s each on 16 vCPUs (Intel Xeon).", "LAK single point with a core hole, and its absorption at that density, in VASP, 2 runs (162 to 163 atoms): 1,726 to 2,475 s each on 16 vCPUs (AMD EPYC, Intel Xeon).", "LAK ground state, with core levels and field gradients, in VASP, 2 runs (162 to 163 atoms): 797 to 810 s each on 16 vCPUs (AMD EPYC, Intel Xeon)."]}